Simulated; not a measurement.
{"formula": "Mg4CdTe5", "space_group": "P3m1", "property": "spontaneous polarisation and its reversal", "method": {"name": "r²SCAN+rVV10, by the Berry phase along a path from a relaxed non-polar structure, at 0 K", "program": "The DFT code, with our own scripts for that structure, the path, the branch and the barrier", "known_error": "In our tests on 22 ferroelectric phases, the polarisation at 0 K was typically 28% from the one measured at finite temperature and usually too high, by half or more in all five with barriers under 5 meV per atom. At worst it was 6.6 times the measured one in SrBi₂Ta₂O₉ and 3.5 times in Sn₂P₂S₆, or 1.9 and 2.3 times other published values, which we took up only after seeing those misses. No measurement tests the barrier or the field."}, "notes": ["The polarisation is the change from the reference, a non-polar structure halfway to the reversed crystal, on the one branch that the Berry phase follows over 6 points of a path from there to the crystal, which are interpolated and not relaxed. It is the charge that this route carries, and one that moves other atoms, or turns whole molecules, can give another size or the opposite sign.", "The reference was relaxed with its symmetry held, and is given with its own axes, origin and order of sites.", "The shifts of the crystal's sites run from the reference to the crystal, and are measured from the mean of the Te atoms.", "The reference is the top of the path. Another route could be easier.", "The ideal field comes from the path's steepest slope of the energy against the polarisation, with the whole crystal turning over at once. Real crystals switch at far lower fields, by moving the walls between domains, if they don't break down first.", "The search went on to far references, which take a large shear, or a shift of over 1.2 Å for some atom or 0.56 Å as a root mean square.", "Of three far references that were found, DFT was given only the one that a learned potential, PET-OMat, chose after relaxing each itself. No value here is the potential's.", "References were sought only in the crystal's primitive cell. An antipolar order that needs a larger cell wasn't tried, and could lie far lower, even below the crystal.", "Spin–orbit coupling, which the path leaves out, may narrow the gap along it, and if it closes the gap the polarisation doesn't hold.", "Beside a near reference, a far one is taken for the top of the polar well only where a firm path with a low barrier leads to it.", "The remaining notes are on the crystal's structure and ground state.", "The gap in r²SCAN+rVV10 is typically 20 to 30% too narrow, by our tests.", "With spin–orbit coupling a gap in r²SCAN+rVV10 is usually too narrow, so it needn't be nearer the real one than the gap without."], "caution": "The crystal's structure or ground state is in some doubt; see the notes after the results.", "structure": {"cell": {"a": 4.57, "c": 37.234}, "sites": [["Mg", "1a", 0, 0, 0], ["Mg", "1a", 0, 0, 0.199], ["Mg", "1a", 0, 0, 0.3981], ["Mg", "1a", 0, 0, 0.5997], ["Mg", "1a", 0, 0, 0.8012], ["Mg", "1b", "1/3", "2/3", 0.0995], ["Mg", "1b", "1/3", "2/3", 0.2986], ["Mg", "1b", "1/3", "2/3", 0.9005], ["Cd", "1b", "1/3", "2/3", 0.498], ["Cd", "1b", "1/3", "2/3", 0.6995], ["Te", "1a", 0, 0, 0.124], ["Te", "1a", 0, 0, 0.323], ["Te", "1a", 0, 0, 0.5247], ["Te", "1a", 0, 0, 0.7261], ["Te", "1a", 0, 0, 0.925], ["Te", "1b", "1/3", "2/3", 0.0245], ["Te", "1b", "1/3", "2/3", 0.2235], ["Te", "1b", "1/3", "2/3", 0.4221], ["Te", "1b", "1/3", "2/3", 0.6236], ["Te", "1b", "1/3", "2/3", 0.8254]], "relaxed_in": "r²SCAN+rVV10", "starting_structure": "a calculated one from the Alexandria database"}, "values": {"spontaneous_polarisation_μC_per_cm2": 43.6, "switching_barrier_upper_bound_meV_per_atom": 98.0, "polar_well_depth_upper_bound_meV_per_atom": 98.0, "ideal_switching_field_upper_bound_MV_per_cm": 26.4, "its_components_along_the_axes_μC_per_cm2": {"c": -43.6}, "quanta_between_branches_μC_per_cm2": {"c": 88.6}, "shifts_along_the_polarisation_Å": {"Mg1": 0.99, "Mg2": 0.84, "Mg3": 0.7, "Mg4": 0.91, "Mg5": 1.13, "Mg6": 0.92, "Mg7": 0.91, "Mg8": 0.93, "Cd1": 0.97, "Cd2": 0.92, "Te1": 0.01, "Te2": -0.09, "Te3": -0.11, "Te4": 0.02, "Te5": 0.1, "Te6": 0.04, "Te7": -0.03, "Te8": -0.08, "Te9": 0.02, "Te10": 0.11}, "reference_band_gap_eV": 0.32, "reference_energy_above_the_crystal_meV_per_atom": 98.0, "reference_structure": {"space_group": "P-6m2", "cell": {"a": 4.848, "c": 31.381}, "sites": [["Mg", "1a", 0, 0, 0], ["Mg", "1d", "1/3", "2/3", 0.5], ["Mg", "2g", 0, 0, 0.2073], ["Mg", "2g", 0, 0, 0.4025], ["Mg", "2h", "1/3", "2/3", 0.3012], ["Cd", "2h", "1/3", "2/3", 0.1001], ["Te", "1b", 0, 0, 0.5], ["Te", "1c", "1/3", "2/3", 0], ["Te", "2g", 0, 0, 0.1025], ["Te", "2g", 0, 0, 0.3036], ["Te", "2h", "1/3", "2/3", 0.2042], ["Te", "2h", "1/3", "2/3", 0.4014]]}}, "ground_state": {"method": "r²SCAN+rVV10", "program": "dft", "energy_above_hull_meV_per_atom": 1, "magnetic_order": "none"}, "notes_on_the_results": {"notes": ["The path has a gap at every point that was calculated.", "A far one, in space group P4/mmm, lies 57.7 meV per atom above the crystal. It gives no polarisation, since it has no gap, or one under 0.15 eV, in r²SCAN+rVV10 (whose gaps are usually too narrow).", "The remaining notes are on the crystal's structure and ground state.", "The ground state's band edges weren't searched for again with spin–orbit coupling, so its gap with that may be too wide."]}, "run_times": {"this_property": ["r²SCAN+rVV10 relaxation, 4 runs (20 atoms): from 19 s (25 k-points, 8 steps) to 32 s (100 k-points, 6 steps) on 16 vCPUs (AMD EPYC), summing to 93 s.", "r²SCAN+rVV10 single point, 2 runs (20 atoms): 15 s (128 k-points) and 15 s (162 k-points) on 16 vCPUs (AMD EPYC).", "r²SCAN+rVV10 single point with band energies (20 atoms, 49 k-points, bands at 42 k-points): 21 s on 16 vCPUs (AMD EPYC).", "r²SCAN+rVV10 single point with band energies (20 atoms, 49 k-points, bands at 3 k-points): 22 s on 4 vCPUs (AMD EPYC).", "r²SCAN+rVV10 single point with Berry-phase polarisation (20 atoms, 72 k-points): 30 s on 4 vCPUs (AMD EPYC).", "r²SCAN+rVV10 single point with Berry-phase polarisation, 5 runs (20 atoms, 72 k-points): 10 to 15 s each on 16 vCPUs (AMD EPYC), summing to 60 s.", "The learned potential PET-OMat, screening of polarisation-switching paths (20 atoms, 3 paths): 40 s on 4 vCPUs (AMD EPYC).", "Together these used 61 vCPU-minutes."]}}